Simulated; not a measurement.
{"formula": "YPd7Sb2", "space_group": "I4/mmm", "property": "electric field gradients and quadrupole couplings", "method": {"name": "r²SCAN", "program": "our DFT code", "known_error": "In our tests on 74 crystals, 83 quadrupole couplings of various elements lay typically 10% from the measured ones, and within 25% four times in five, though small ones can be far off."}, "notes": ["The gradients are for atoms at rest. Vzz is the tensor's principal value of largest size. A coupling is the size of eQVzz/h, for the isotope's tabulated quadrupole moment Q (Stone, IAEA, INDC(NDS)-0833, 2021). A site's number counts its element's sites in the structure's order.", "Spin–orbit coupling is left out, which can move the gradients at and beside Sb. In our tests it moved some heavy elements' by next to nothing, and Bi's in Bi₂Se₃ by over half."], "caution": "Some of these results are doubtful; see the notes after them.", "structure": {"cell": {"a": 4.089, "c": 22.09}, "sites": [["Y", "2a", 0, 0, 0], ["Pd", "2b", 0, 0, 0.5], ["Pd", "4d", 0, 0.5, 0.25], ["Pd", "8g", 0, 0.5, 0.0938], ["Sb", "4e", 0, 0, 0.3298]], "relaxed_in": "r²SCAN", "starting_structure": "a calculated one from the Alexandria database"}, "values": {"sites": {"Y": {"Vzz_1e21_V_per_m2": -0.25, "asymmetry": 0.0}, "Pd1": {"Vzz_1e21_V_per_m2": -8.81, "asymmetry": 0.0, "isotope": "105Pd", "quadrupole_coupling_size_MHz": 141, "highest_NQR_line_MHz": 42.2}, "Pd2": {"Vzz_1e21_V_per_m2": 2.47, "asymmetry": 0.0, "isotope": "105Pd", "quadrupole_coupling_size_MHz": 39.4, "highest_NQR_line_MHz": 11.8}, "Pd3": {"Vzz_1e21_V_per_m2": 4.26, "asymmetry": 0.58, "isotope": "105Pd", "quadrupole_coupling_size_MHz": 68.0, "highest_NQR_line_MHz": 19.3}, "Sb": {"Vzz_1e21_V_per_m2": -4.34, "asymmetry": 0.0, "Vzz_axis": "along c", "isotope": "121Sb", "quadrupole_coupling_size_MHz": 57.0, "highest_NQR_line_MHz": 17.1}}}, "ground_state": {"method": "r²SCAN", "program": "our DFT code", "energy_above_hull_meV_per_atom": 45, "magnetic_order": "none"}, "notes_on_the_results": {"notes": ["By Löwdin's projections, Sb's p orbital along the axis of Vzz holds 1.15 electrons, and the two across it 1.10 each on average. These counts move charge from anions to cations, so they compare only between sites with like neighbours, and to about 0.03 electron. In our tests an imbalance of under 0.2 electron followed the gradient poorly.", "The gradient at Pd1, Pd2 and Pd3 is what is left of large parts that cancel. In our repeats of gradients over 0.3 × 10²¹ V/m² that passed our other checks, our DFT code's and VASP's sizes differed by over a quarter at 3 of 36 sites of Pd and 12 of 55 of Pt.", "At Y, Pd1, Pd2 and Pd3, a coarser mesh of k-points may change the gradient by up to a quarter, or by 0.04 × 10²¹ V/m² where it is small."]}, "run_times": {"this_property": ["Our DFT code, r²SCAN single point with electric field gradients (10 atoms, 2,304 k-points): 16 s on 16 vCPUs (AMD EPYC).", "Our DFT code, r²SCAN single point with electric field gradients (10 atoms, 1,024 k-points): 31 s on 4 vCPUs (AMD EPYC).", "Our DFT code, r²SCAN single point (10 atoms, 576 k-points): 30 s on 4 vCPUs (AMD EPYC).", "Together these used 8.3 vCPU-minutes."]}}